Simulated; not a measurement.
{"step": "Mo(C6H6)* + O* → Mo* + cyclo[CH(O)CHCHCHCHCH]*", "abbreviations": {"C6H6": "benzene, C6H6"}, "face": "Mo(321)", "about": "Part of a network of reactions for the thermal atomic layer deposition of Mo on itself. The slab was cut from the crystal at rev-vdW-DF2's lattice (a = 3.149 Å), and is 8.2 Å thick, with its lowest 45% of atoms held. It has narrow (110) terraces, between close-packed steps. In rev-vdW-DF2's tests of this slab with Cl, CO and an adatom, a finer k-mesh than the energies' moved an energy of adsorption by up to 0.02 eV (0.9%), a wider cell (where the site was the same) by 0.010 eV (0.5%), and more held layers by 0.007 eV (0.4%), where the percentages are of those energies' mean size.", "method": "Plane-wave PAW DFT in our DFT code. rev-vdW-DF2 made the structures and vibrations, from starts that learned potentials proposed, and r²SCAN+rVV10, optB88-vdW and RPBE are single points on those structures. optB88-vdW is close kin to rev-vdW-DF2, so their agreement shows little, and RPBE has no dispersion, so it binds large fragments too weakly. A star marks what is adsorbed. Each fragment is alone in its cell on a clean face, where a film that grows is crowded and rough. Energies are electronic, with no zero-point energy unless they say so. The slab is Mo66, with its lowest 30 atoms held, in a cell of 1.11 nm² by 25 Å, with a dipole correction. Its k-mesh is 2×2 shifted for structures and 3×3 for energies, which are extrapolated from a Gaussian smearing of 0.2 eV. Each energy had a search for lower electronic states. rev-vdW-DF2's also tested for a magnet, and the other methods have spin only where it found one. Wavenumbers are with the slab held still, so by the reduced mass the stretch of a bond to one of its atoms is too low, by up to about half where that atom is much the lighter. Reactants and products are each at their lowest found, and apart, from runs that aren't among those timed here. Atoms count as bonded within 1.22 times the sum of their covalent radii plus 0.1 Å, and hollows of different stacking aren't told apart.", "search": "The learned potential PET-MAD began 64 scans, and refined the lowest. Another learned potential climbed from 32 copies of the lowest tops. A second search began from a low pose of Mo(C6H6)* that DFT had relaxed. DFT tried 3 of the lowest paths, and a lower one may exist. Moves between sites and conformers are taken to be faster than the step. One calculator jumped between all these structures, which is the likely cause of any warning on its trajectory's energy.", "known_errors": ["Against 15 barriers of small molecules on Ru, Rh, Ir and NiAl, derived from measurements (three are those of functionals that match molecular beams, one of them RPBE), the mean absolute error was 0.41 eV (46% of the mean size) in rev-vdW-DF2, 0.50 (55%) in r²SCAN+rVV10, 0.35 (39%) in optB88-vdW and 0.16 (18%) in RPBE. On average rev-vdW-DF2 put the 7 from the gas 0.56 eV (77%) too low, the 5 splittings on the surface 0.29 eV (31%) too low and the 3 recombinations 0.28 eV (22%) too high. In rev-vdW-DF2, 29 differences between them of over 0.2 eV (0.87 on average) were 58% off, and 86% had the right sign. So rev-vdW-DF2 missed our pass mark (0.2 eV and 25%, with differences under 50% off and 85% right in sign). RPBE met it. Trends between faces are barely tested. No measured case had a halogen, a precursor or a large ligand, or was on Mo or a silicide.", "In all 26 whole reactions that were checked against tabulated enthalpies (of metal halides, carbonyls and RuO₄), all four methods put the way from the gaseous precursor to the film too far uphill, by a mean 1.6 to 1.9 eV a molecule (47% to 57% of the mean size). Their spread doesn't show this error, and how it's shared among the steps is unknown.", "A random 162 steps were searched again on PET-MAD alone, about three times as hard and from another seed. In rev-vdW-DF2 its top was over 0.1 eV lower (about 14% of a typical barrier) in 24, and that much higher in 11. Only 10 of the lower ones were converged saddles that lead to the products, and those were at most 0.5 eV lower.", "As a test of the program alone, VASP made r²SCAN+rVV10 single points on the same structures for 1099 steps of smaller fragments without spin. Its barriers differed from our DFT code's by a mean 0.004 eV (0.6% of their mean size), and by at most 0.03."], "outcome": "On the lowest proposed path DFT couldn't converge this step's saddle, so the barrier is only an estimate, which may be too high or too low. The top is no stationary point: DFT relaxed it with its reacting coordinates held where PET-MAD's path was highest, and with springs on any other bond within the adsorbate that was about to part. ", "reaction_energy_eV": {"rev-vdW-DF2": 1.71, "r²SCAN+rVV10": 1.82, "optB88-vdW": 1.66, "RPBE": 1.55, "range": "0.27 eV, 16% of their mean size (0.16 eV without RPBE)", "signs": "agree"}, "in_rev-vdW-DF2": {"apart": {"Mo(C6H6)*": "Mo to 6 Mo; C to 1 Mo (×2); C to 2 Mo (×4)", "O*": "O to 3 Mo", "Mo*": "Mo to 6 Mo", "cyclo[CH(O)CHCHCHCHCH]*": "O to 2 Mo; C to 1 Mo (×3); C to 2 Mo (×3)"}, "at_the_top": {"bonds_to_the_slab_Å": {"Mo1–Mo(s)": [2.41, 2.55, 2.6, 2.89, 3.06, 3.11], "C2–Mo(s)": [2.25], "C4–Mo(s)": [2.38, 2.42], "C12–Mo(s)": [2.4], "O14–Mo(s)": [2.13, 2.16, 2.17]}, "own_bonds_Å": {"C2–C4": 1.46, "C4–C6": 1.5, "C6–C8": 1.46, "C8–C10": 1.37, "C2–C12": 1.42, "C10–C12": 1.44, "C6–O14": 1.65}, "bader_charge_e": -1.51, "bader_charges_e": {"Mo1": -0.17, "C2": -0.16, "C4": -0.28, "C6": 0.26, "C8": -0.06, "C10": -0.05, "C12": -0.18, "O14": -1.04}, "work_function_eV": {"clean": 4.45, "with_it": 3.92}, "d_band_centre_of_the_bonded_atoms_when_clean_eV": -0.19, "largest_move_of_a_slab_atom_Å": 0.16, "wavenumbers_cm-1": "238i 17i 77 83 106 161 176 211 267 297 356 385 439 503 543 559 636 708 725 801 841 886 901 943 959 1016 1084 1107 1138 1174 1267 1287 1349 1385 1414 1517 2656 2961 3014 3052 3074 3092", "structure_Å": "Mo1 0.00 0.00 0.69; C2 -5.47 1.72 2.32; H3 -6.40 1.27 2.66; C4 -5.48 3.07 1.77; H5 -6.42 3.64 2.04; C6 -4.25 3.93 1.84; H7 -4.38 4.87 2.40; C8 -3.03 3.18 2.15; H9 -2.09 3.73 2.23; C10 -3.04 1.82 2.33; H11 -2.08 1.31 2.50; C12 -4.23 1.02 2.41; H13 -4.19 0.03 2.85; O14 -3.96 4.61 0.37; Mo(s) 1.05 -1.63 -1.45; Mo(s) -1.00 0.29 -1.48; Mo(s) -0.06 2.72 -0.70; Mo(s) 1.97 0.81 -0.71; Mo(s) -3.00 -0.55 0.05; Mo(s) -0.96 -2.34 0.06; Mo(s) -4.98 1.34 0.16; Mo(s) -7.08 3.17 0.01; Mo(s) -4.99 3.98 -1.42; Mo(s) -2.05 4.51 -0.66; Mo(s) -4.04 6.47 -0.66"}}, "notes_on_the_results": {"doubts": ["Mo(C6H6)* has a ring that lies on the slab, and holds its Mo by only one carbon, so it's well on the way to splitting."]}, "run_times": ["a search for a fragment's poses with the learned potential PET-MAD (79 atoms): 620 s on 16 vCPUs (AMD EPYC).", "a search for a step's saddles with the learned potential PET-MAD, 2 runs (80 atoms): 3,202 to 3,853 s each on 16 vCPUs (Intel Xeon).", "rev-vdW-DF2 search for a saddle and its ends in our DFT code, with the learned potential PET-MAD choosing the steps, 2 runs (80 atoms): 2,221 to 6,897 s each on 16 vCPUs (Intel Xeon).", "rev-vdW-DF2 relaxation of a slab in our DFT code (66 atoms): 29 s on 16 vCPUs (AMD EPYC).", "rev-vdW-DF2 single point on a slab in our DFT code, with a search for lower electronic states, 3 runs (66 to 80 atoms): 16 to 463 s each on 16 vCPUs (AMD EPYC).", "r²SCAN+rVV10 single point on a slab in our DFT code, with a search for lower electronic states, 2 runs (66 to 80 atoms): 117 to 273 s each on 16 vCPUs (AMD EPYC, Intel Xeon).", "optB88-vdW single point on a slab in our DFT code, with a search for lower electronic states, 2 runs (66 to 80 atoms): 36 to 64 s each on 16 vCPUs (AMD EPYC).", "RPBE single point on a slab in our DFT code, with a search for lower electronic states, 2 runs (66 to 80 atoms): 34 to 44 s each on 16 vCPUs (AMD EPYC).", "searches for saddles and their ends with a learned potential, and not DFT (80 atoms): 37 s on one shared H100.", "rev-vdW-DF2 force constants of an adsorbate by finite differences in our DFT code, 3 runs (80 atoms): 683 to 1,043 s each on 16 vCPUs (Intel Xeon)."]}